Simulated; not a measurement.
{"formula": "Cs3LiIrO4", "space_group": "C2/c", "property": "refractive index and optical absorption", "method": {"name": "r²SCAN by independent particles, moved to HSE06's gap, without excitons, local fields, phonons or spin–orbit coupling", "program": "dft", "known_error": "We have no test on magnets, and in our tests on 54 other crystals with direct gaps over 1.2 eV, it missed the refractive index measured below the gap by 3% on average."}, "notes": ["Spin–orbit coupling, which is left out, may change the gap and this spectrum.", "The onsets share the error of HSE06's gap. In our one test on a magnet of a 4d or 5d metal HSE06's gap was about 2 eV wider than the measured one, and in 44 magnetic insulators of 3d metals it missed by 0.7 eV on average.", "Coordinates of k are in the reciprocal axes of the conventional cell.", "The remaining notes are on the crystal's structure and ground state.", "With spin–orbit coupling a gap in r²SCAN is usually too narrow, so it needn't be nearer the real one than the gap without.", "The magnetic orders were compared without spin–orbit coupling, which is strong on Ir, and can change which is lowest.", "r²SCAN can choose the wrong magnetic order, or give one to a crystal that really has none."], "caution": "Some of these results are doubtful; see the notes after them.", "values": {"refractive_index_at_long_wavelengths": 1.95, "electronic_permittivity": 3.81, "refractive_index_at_589_nm": 2.03, "refractive_index_at_589_nm_by_polarisation": {"at 8° from c": 1.98, "along b": 1.98, "nearly perpendicular to the bc plane": 2.14}, "birefringence_at_long_wavelengths": 0.118, "birefringence_at_589_nm": 0.16, "abbe_number": null, "onset_of_direct_absorption_at_1_per_μm_eV": 2.57, "onset_above_band_gap_eV": 0.05, "onset_of_direct_absorption_at_10_per_μm_eV": 3.0, "direct_absorption_at_589_nm_per_μm": 0, "efficiency_of_an_ideal_solar_cell_0.5_μm_thick_by_direct_absorption_percent": 5.1}, "structure": {"cell": {"a": 11.192, "b": 10.685, "c": 6.44, "beta": 106.14}, "sites": [["Cs", "4e", 0, 0.094, 0.25], ["Cs", "8f", 0.1567, 0.4114, 0.4736], ["Li", "4e", 0, 0.7681, 0.25], ["Ir", "4c", 0.25, 0.25, 0], ["O", "8f", 0.0943, 0.3185, 0.0141], ["O", "8f", 0.1579, 0.1451, 0.7683]], "relaxed_in": "r²SCAN", "starting_structure": "a calculated one from the Open Quantum Materials Database"}, "ground_state": {"method": "r²SCAN", "program": "dft", "energy_above_hull_meV_per_atom": 0, "magnetic_order": "antiferromagnetic"}, "notes_on_the_results": {"notes": ["Every transition is moved up by 1.33 eV, which makes the least direct gap 2.55 eV, as in HSE06. The band gap in HSE06 is 2.52 eV, and without phonons nothing is absorbed between the two.", "The transition across r²SCAN's least direct gap, at the zone-boundary point k = (1, 0, −0.5), is forbidden or nearly so: its Kane energy 2|p|²/m is under 0.01 eV. No transition at that point up to 3.0 eV higher has a mean Kane energy of 1 eV.", "The polarisations' onsets lie close together: their spread, from where one reaches 1 per μm to where all do, is 0.04 eV.", "Up to 10 eV, the mean ε₂, smoothed by 0.1 eV, has 5 peaks, of which the lowest in energy and the most prominent are 0.72 at 3.0 eV, 5.2 at 4.1 eV, 3.8 at 5.0 eV and 3.8 at 8.9 eV.", "The mean index rises by 0.1154 from 656 to 486 nm, for an Abbe number of 8.9, which doesn't count, since the crystal absorbs at or near those wavelengths.", "Sunlight (AM1.5G) offers 5.9 mA/cm² above the band gap of 2.52 eV, of which a film 500 nm thick on a mirror, with no reflection at its front, absorbs 2.5. With only the radiative loss of a perfect absorber with that gap, a film's efficiency would be 5.1%. That is as uncertain as the absorption near the edge.", "The shift exceeds the gap that it corrects, so the strength of the absorption near the edge is uncertain. Where that absorption is strong, the index is uncertain too, even at long wavelengths. In a magnet one shift for all transitions is crude, and those within an ion's own shell, which colour many such crystals, are missing. If p, d or f levels of Ir form a band edge, spin–orbit coupling mixes them, which can brighten a weak or forbidden transition, though not one that parity forbids.", "The remaining notes are on the crystal's structure and ground state.", "Without a U, the gap in r²SCAN of a compound with moments on an open d shell can be several times too narrow."]}, "run_times": {"this_property": ["HSE06 single point with band energies (18 atoms, 24 k-points, bands at 8 k-points, spin-polarised): 2.9 min on 16 vCPUs (Intel Xeon).", "r²SCAN single point with independent-particle optics (18 atoms, 120 k-points, 60-point k-mesh for the optics, 152 bands, k·p interpolation between the k-points, spin-polarised): 2.0 min on 16 vCPUs (Intel Xeon).", "r²SCAN single point with independent-particle optics (18 atoms, 120 k-points, 1 k-point for the optics, 36 empty bands, spin-polarised): 67 s on 16 vCPUs (Intel Xeon).", "Together these used 97 vCPU-minutes."]}}